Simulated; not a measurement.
{"film": "amorphous In–Ga–Zn oxide (In:Ga:Zn = 1:3:2)", "defect": "an oxygen vacancy", "method": "Plane-wave PAW DFT in VASP 6.6.1, with the potentials In_d, Ga_d_GW, Zn, O and H, at 450 eV, in a periodic amorphous cell of about 72 metal atoms, made self-consistent at the one k-point (¼, ¼, ¼). Each run begins with a rough one in PBEsol, which in a charged cell gives a BRMIX warning, as it starts from neutral atoms. Every run is a single point at a structure that r²SCAN relaxed in our DFT code, in a cell that a learned potential had quenched. A defect's structure is a minimum from a search about one site. It needn't be the lowest there, nor its charge the stable one. The cell has one defect for about 100 O, and a uniform background cancels any charge. Its O are matched to the perfect film's by the least movement, which also names any vacant site, and a distance from the defect is from the nearest of that site and its H. r²SCAN and LAK are meta-GGAs, and HSE06 is a screened hybrid. A shift is a core electron's binding energy, as XPS sees it, less its element's mean in the perfect cell. An initial-state shift has no hole, and is that of the depth of r²SCAN's 1s level, for the metals too. A shift with the hole comes from the cost in total energy of taking an electron from one atom's O 1s, In 3d, Ga 2p or Zn 2p shell and out of the cell, while the valence electrons relax, without spin, and the atoms and the other core electrons are held. That cost less the 1s level's depth is set against its mean over eight O, or two atoms of that metal, drawn at random from the perfect cell, and the difference is added to the initial-state shift. A defect's cell is aligned with the perfect one on the levels of the half of the atoms that lie furthest from the defect. The atoms described are any hydroxyl's O, the nearest metal to any H on metal and, where electrons are trapped, the nearby metal or pair of metals whose spheres gain most s electrons in r²SCAN. Beside an H, those must also match the metals that hold the electrons in our DFT code. If that leaves no O or no metal, the most changed one is added, which is that within 4 Å whose 1s level the defect moves most, up or down. In, Ga and Zn count as bonded to O within 2.65, 2.35 and 2.5 Å, and to H within 2.45, 2.2 and 2.25, and H to O within 1.3.", "film's_making": "The film is modelled by 8 cubic, periodic and stoichiometric cells of 168 atoms, with no surface and no hydrogen of their own. A learned potential cooled each from a melt, at 10 K/ps from 1,900 to 700 K, at no pressure. r²SCAN relaxed the cells to zero pressure, though a cube keeps a shear stress of about 1 GPa, and aged them: it put a vacancy (neutral, and +2) or a proton at each O, or a hydride beside each metal atom, relaxed, undid that and relaxed again, and kept any form that was over 0.04 eV lower with no O–O or metal–metal bond. A wider search can still find lower ones. A sputtered or ALD film isn't made so, and its structure may differ.", "known_errors": "An initial-state shift can have the wrong sign beside a defect: in our first 450 or so defects, r²SCAN's hole added 0.4 to 1.0 eV at a hydroxyl, and took 0.3 to 1.0 eV from a metal with trapped electrons, 0.2 ± 0.1 from a hydride's metal and 0.1 ± 0.2 from an O beside a vacancy. Beside a charged defect that was alone, with no free carriers, the shifts would be roughly 0.2 eV higher for each positive charge and lower for each negative one, which can be 100% of them, and that isn't added. The few drawn atoms leave the zero of the shifts with a hole unsure by about 0.04 eV, or 8% of a shift of 0.5 eV. In five defects' cells, a cutoff of 600 eV or four k-points moved r²SCAN's shifts by at most 0.01 eV, or 2% of their mean size. Between gases, such shifts were within about 5% of those of PySCF with all electrons, though each metal had only two or three gases. No larger cell was tried, and no second code has repeated a film.", "lab_check": "Against hydroxyls' measured O 1s shifts in eight crystalline hydroxides and oxyhydroxides, r²SCAN's were 14% (0.16 eV) off on average, mostly too small, which passes our bar of 25%. LAK's and HSE06's were 12% off. In amorphous InGaZnO₄, ZnGa₂O₄ and ZnAl₂O₄, seven separations of O 1s from a metal's line, less the same in that metal's own oxide, were 92% (0.23 eV) off in r²SCAN, which misses that bar, though the sources themselves scatter by 0.1 to 0.3 eV. The shifts of metal–metal bonds in GaSe and InSe had the right sign and were 33% too small, but are too few for a test. No shift at a vacancy or a hydride was checked.", "series": "XPS shifts: oxygen vacancies in amorphous In–Ga–Zn oxide (In:Ga:Zn = 1:3:2)", "cell": {"name": "cell 4, site 130", "atoms_with_no_defect": "In12 Ga36 Zn24 O96", "side_Å": 12.92, "film's_density_g/cm³": 5.48}, "charge": "0", "metals_about_the_vacant_site_in_the_perfect_film": "InGaZn", "atoms_within_4_Å_of_the_defect_or_described_below,_by_their_numbers_in_this_cell,_xyz_in_Å": "the vacant site: 0.00 0.00 0.00; Ga 40: 0.67 -0.76 -1.02; Zn 70: 0.25 1.60 -0.26; O 110: -0.71 -2.07 -0.73; In 9: -1.30 -1.62 1.23; O 74: 2.20 -1.82 -0.33; O 140: 0.78 -2.20 1.78; O 100: -1.48 2.56 0.40; Ga 22: 2.44 -1.07 1.56; O 85: 0.90 -0.48 -2.93; O 105: -2.20 -0.08 2.25; O 135: 1.12 2.73 1.13; O 130: 0.25 2.45 -2.25; In 3: -0.78 0.93 -3.20; O 145: 3.28 0.47 0.96; O 147: 1.81 -0.01 3.04; Zn 68: -2.75 1.59 1.57; O 157: -2.09 -0.66 -2.94; O 131: 2.87 2.48 -1.09; In 7: 2.41 1.93 2.54", "atoms": [{"line": "O 1s of atom 110", "is": "the most changed O within 4 Å", "neighbours_(and_how_many_O_each_metal_has)": "Ga at 1.87 Å (4 O), Ga at 1.92 Å (3 O), In at 2.09 Å (5 O)", "from_the_defect_Å": 2.3, "in_the_perfect_film": "Ga at 1.84 Å (4 O), Ga at 1.86 Å (4 O), In at 2.16 Å (6 O)", "moved_from_there_Å": 0.31, "initial-state_shift_in_r²SCAN_eV": 0.12, "of_which_the_change_from_the_perfect_film_eV": 0.41, "shift_with_the_hole_eV": {"r²SCAN": -0.11, "LAK": -0.14, "HSE06": -0.13}}, {"line": "Ga 2p of atom 40", "is": "a metal with a share of the trapped electrons", "neighbours": "O at 1.92, 1.93 and 1.99 Å; nearest metal Zn at 2.52 Å", "from_the_defect_Å": 1.44, "in_the_perfect_film": "O at 1.83, 1.86, 1.86 and 1.91 Å; nearest metal In at 2.99 Å", "moved_from_there_Å": 0.5, "s_electrons_gained_in_r²SCAN": 0.12, "initial-state_shift_in_r²SCAN_eV": 0.27, "of_which_the_change_from_the_perfect_film_eV": 0.19, "shift_with_the_hole_eV": {"r²SCAN": -0.19, "LAK": -0.19, "HSE06": -0.23}}, {"line": "Zn 2p of atom 70", "is": "a metal with a share of the trapped electrons", "neighbours": "O at 1.99, 2.08 and 2.16 Å; nearest metal Ga at 2.52 Å", "from_the_defect_Å": 1.64, "in_the_perfect_film": "O at 1.90, 1.97, 2.02 and 2.07 Å; nearest metal In at 2.89 Å", "moved_from_there_Å": 0.27, "s_electrons_gained_in_r²SCAN": 0.06, "initial-state_shift_in_r²SCAN_eV": 0.6, "of_which_the_change_from_the_perfect_film_eV": 0.98, "shift_with_the_hole_eV": {"r²SCAN": -0.11, "LAK": -0.16, "HSE06": -0.17}}], "other_atoms_within_4_Å": {"columns": "the atom (and its neighbours), its distance from the defect in Å, its initial-state shift in r²SCAN, and the change in that from the perfect film, in eV", "rows": ["In 9 (5 O, was 6 O) 2.42 0.24 0.40", "O 74 (Ga3Zn) 2.87 0.36 -0.04", "O 140 (InGa2Zn) 2.93 0.06 0.10", "O 100 (InZn3) 2.99 -0.15 0.11", "Ga 22 (5 O) 3.09 -0.01 0.06", "O 85 (InGa2) 3.10 0.07 -0.36", "O 105 (InGaZn) 3.14 -0.15 0.35", "O 135 (In3Zn) 3.16 -0.60 0.05", "O 130 (InGaZn2) 3.34 -0.01 -0.08", "In 3 (5 O) 3.42 0.26 -0.04", "O 145 (InGa2) 3.45 -0.63 -0.02", "O 147 (InGa2) 3.53 0.11 0.07", "Zn 68 (4 O) 3.54 -0.04 0.14", "O 157 (InGaZn) 3.67 -0.26 -0.07", "O 131 (InGa2) 3.95 -0.38 -0.05", "In 7 (5 O) 3.99 -0.29 0.03"]}, "initial-state_shifts_in_r²SCAN_of_the_cell's_95_O": {"mean_change_from_the_perfect_film_of_the_12_within_4_Å_eV": 0.04, "greatest_eV": {"here": 1.07, "at_the_same_sites_in_the_perfect_film": 0.98}, "number_over_+0.8_eV": {"here": 1, "at_the_same_sites_in_the_perfect_film": 1}}, "mean_seconds_for_one_hole_on_16_vCPUs,_with_the_last_two_starting_from_r²SCAN's_orbitals": {"the start in PBEsol": 247, "r²SCAN": 457, "LAK": 435, "HSE06": 2631}, "run_times": ["r²SCAN ground state, with core levels and field gradients, in VASP, 2 runs (167 to 168 atoms): 546 to 820 s each on 16 vCPUs (AMD EPYC, Intel Xeon).", "single points with a core hole in r²SCAN, then LAK, then HSE06, in VASP, 3 runs (167 atoms): 2,890 to 4,664 s each on 16 vCPUs (AMD EPYC, Intel Xeon).", "LAK ground state, with core levels and field gradients, in VASP (167 atoms): 1,024 s on 16 vCPUs (AMD EPYC).", "HSE06 ground state, with core levels and field gradients, in VASP (167 atoms): 3,335 s on 16 vCPUs (AMD EPYC)."]}